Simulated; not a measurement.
{"formula": "PdTeS", "space_group": "P3m1", "property": "electric field gradients and quadrupole couplings", "method": {"name": "r²SCAN+rVV10", "program": "dft", "known_error": "In our tests on 74 crystals, 83 quadrupole couplings of various elements lay typically 10% from the measured ones, and within 25% four times in five, though small ones can be far off."}, "notes": ["The gradients are for atoms at rest. Vzz is the tensor's principal value of largest size. A coupling is the size of eQVzz/h, for the isotope's tabulated quadrupole moment Q (Stone, IAEA, INDC(NDS)-0833, 2021).", "Spin–orbit coupling is left out, which can move the gradients at and beside Te. In our tests it moved some heavy elements' by next to nothing, and Bi's in Bi₂Se₃ by over half."], "caution": "Some of these results are doubtful; see the notes after them.", "structure": {"cell": {"a": 3.82, "c": 4.837}, "sites": [["Pd", "1a", 0, 0, 0], ["Te", "1b", "1/3", "2/3", 0.2992], ["S", "1c", "2/3", "1/3", 0.7559]], "relaxed_in": "r²SCAN+rVV10", "starting_structure": "a calculated one from the Alexandria database"}, "values": {"sites": {"Pd": {"Vzz_1e21_V_per_m2": null}, "Te": {"Vzz_1e21_V_per_m2": 2.54, "asymmetry": 0.0}, "S": {"Vzz_1e21_V_per_m2": 2.52, "asymmetry": 0.0, "Vzz_axis": "along c", "isotope": "33S", "quadrupole_coupling_size_MHz": 4.24, "highest_NQR_line_MHz": 2.12}}}, "ground_state": {"method": "r²SCAN+rVV10", "program": "dft", "energy_above_hull_meV_per_atom": 54, "magnetic_order": "none"}, "notes_on_the_results": {"notes": ["In 10²¹ V/m², Vzz comes out as +2.54 (asymmetry 0.00) at Pd. That isn't given as a value, since it's what is left of large parts that cancel, on which our codes have disagreed.", "By Löwdin's projections, S's p orbital along the axis of Vzz holds 1.48 electrons, and the two across it 1.54 each on average. These counts move charge from anions to cations, so they compare only between sites with like neighbours, and to about 0.03 electron. In our tests an imbalance of under 0.2 electron followed the gradient poorly.", "At Te, a coarser mesh of k-points may change the gradient by up to a quarter, or by 0.04 × 10²¹ V/m² where it is small."]}, "run_times": {"this_property": ["r²SCAN+rVV10 single point with electric field gradients (3 atoms, 18,432 k-points): 16 s on 16 vCPUs (AMD EPYC).", "r²SCAN+rVV10 single point with electric field gradients (3 atoms, 6,174 k-points): 16 s on 4 vCPUs (AMD EPYC).", "r²SCAN+rVV10 single point (3 atoms, 3,888 k-points): 49 s on 4 vCPUs (Intel Xeon).", "Together these used 8.6 vCPU-minutes."]}}